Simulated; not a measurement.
{"formula": "Ag2MgSnS4", "space_group": "P-42m", "property": "self-trapping of a carrier as a small polaron", "of": {"carrier": "hole"}, "method": {"name": "r²SCAN supercell at one k-point, searched from several distortions in PBEsol, with the carrier's self-interaction avoided by taking its energy from an orbital of the distorted, neutral cell and its forces from a run with a twentieth of it", "program": "VASP 6.6.1, with our DFT code for the permittivities", "known_error": "In 34 cases in oxides and halides, of which only three were free holes, it agreed with measurement on whether a carrier traps itself."}, "notes": ["A starting distortion around a single atom was calculated for S and Ag, and for no other element.", "The values leave out spin–orbit coupling.", "The remaining notes are on the crystal's structure and ground state.", "r²SCAN puts Cu's and Ag's filled d levels too high, so such a compound's gap is typically 0.6 to 1.1 eV too narrow, and can close."], "caution": "The crystal's structure or ground state is in some doubt; see the notes after the results.", "values": {"trapping_energy_eV": 0.0}, "structure": {"cell": {"a": 5.65, "c": 5.98}, "sites": [["Ag", "2e", 0.5, 0, 0], ["Mg", "1b", 0.5, 0.5, 0.5], ["Sn", "1c", 0, 0, 0.5], ["S", "4n", 0.2471, 0.2471, 0.2653]], "relaxed_in": "r²SCAN", "starting_structure": "a calculated one, made by putting other elements into a structure from the Materials Project or the Crystallography Open Database and relaxing it with the learned potential PET-OMat"}, "ground_state": {"method": "r²SCAN", "program": "our DFT code", "energy_above_hull_meV_per_atom": 22, "magnetic_order": "none"}, "notes_on_the_results": {"notes": ["The supercell has 48 atoms, and its images lie 10.0 Å apart. In that cell, at one mean-value k-point, away from Γ, VASP relaxed five starting distortions with PBEsol, in which none bound the hole, and then the likeliest of them with r²SCAN. In r²SCAN, at that k-point, the undistorted cell's highest filled orbital is 53% on S and 46% on Ag, counting only what lies within spheres about the atoms.", "No self-trapped hole was found. From the likeliest starting structure it spread too far to count as localised in both functionals, even when the forces that it exerts on the atoms were artificially increased. So the trapping energy is given as 0. A large polaron, wider than the cell, isn't ruled out.", "The remaining notes are on the crystal's structure and ground state.", "Another structure of this formula, one from Alexandria in space group I-4, lies 17 meV per atom below the crystal."]}, "run_times": {"this_property": ["Our DFT code, r²SCAN single point (8 atoms, 48 k-points): 9 s on 4 vCPUs (Intel Xeon).", "Our DFT code, r²SCAN DFPT Γ-point phonons, permittivity and Born charges with their ground state (8 atoms, 128 k-points, further k-points of its own for the field's response): 35 s on 16 vCPUs (AMD EPYC).", "pydefect, finite-size charge corrections: 2 s on 4 vCPUs (AMD EPYC)."]}}